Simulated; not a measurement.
{"formula": "Na2PtH4", "space_group": "I4/mmm", "property": "Seebeck coefficient against doping and temperature", "of": {"carriers": "electrons"}, "method": {"name": "Boltzmann equation at a constant relaxation time, on r²SCAN's bands with spin–orbit coupling", "program": "The DFT code and BoltzTraP2 26.3.1", "known_error": "In our only tests with gaps over 1 eV in r²SCAN, on three oxides and TiCoSb, whose gaps reach 2.2 eV, it fell short of all 14 measured coefficients, typically by a third."}, "notes": ["BoltzTraP2 interpolated the bands from 104 k-points that symmetry leaves distinct, and misses further points near the edges by about 1 meV.", "Each mass is that of one parabolic band with as many electrons and the same conductivity or Seebeck coefficient.", "The values without an axis are for grains of all orientations side by side.", "While one sign of carrier conducts, the coefficient depends on how the relaxation time changes with energy, and not on its length. The second set of values has scattering in proportion to the density of states, which in doped crystals missed measurements by more, nearly always falling short, and sometimes had the wrong sign.", "Doping only moves the Fermi level in the static crystal's bands, which is crude at 10²¹ per cm³. Phonon drag and polarons are left out, and whether the crystal can be so doped or so heated isn't calculated.", "The remaining notes are on the crystal's structure and ground state.", "The gap in r²SCAN is typically 20 to 30% too narrow, by our tests.", "With spin–orbit coupling a gap in r²SCAN is usually too narrow, so it needn't be nearer the real one than the gap without."], "caution": "Some of these results are doubtful; see the notes after them.", "structure": {"cell": {"a": 5.209, "c": 6.627}, "sites": [["Na", "4d", 0, 0.5, 0.25], ["Pt", "2a", 0, 0, 0], ["H", "8h", 0.2231, 0.2231, 0]], "relaxed_in": "r²SCAN", "starting_structure": "a measured one, of the deuterated compound, from the Crystallography Open Database"}, "values": {"net_doping_per_cm3": [1e+18, 1e+19, 1e+20, 1e+21], "seebeck_coefficient_microvolt_per_K": {"300 K": [-424, -231, -78, null], "600 K": [-513, -317, -138, null], "900 K": [-566, -369, -183, null]}, "seebeck_coefficient_with_scattering_by_density_of_states_microvolt_per_K": {"300 K": [-376, -189, -54, null], "600 K": [-467, -272, -103, null], "900 K": [-518, -322, -140, null]}, "seebeck_coefficient_by_axis_microvolt_per_K": {"a": {"300 K": [-424, -231, -78, null], "600 K": [-513, -317, -138, null], "900 K": [-567, -370, -183, null]}, "c": {"300 K": [-423, -231, -78, null], "600 K": [-513, -317, -138, null], "900 K": [-566, -369, -182, null]}}, "conductivity_over_relaxation_time_1e18_per_ohm_m_s": {"300 K": [0.049, 0.49, 4.9, null], "600 K": [0.049, 0.49, 4.8, null], "900 K": [0.048, 0.48, 4.8, null]}, "conductivity_over_relaxation_time_by_axis_1e18_per_ohm_m_s": {"a": {"300 K": [0.042, 0.42, 4.1, null], "600 K": [0.041, 0.41, 4.1, null], "900 K": [0.041, 0.41, 4.0, null]}, "c": {"300 K": [0.065, 0.65, 6.4, null], "600 K": [0.064, 0.64, 6.4, null], "900 K": [0.063, 0.63, 6.3, null]}}, "fermi_level_above_the_conduction_band_bottom_eV": {"300 K": [-0.06, 0.01, 0.13, null], "600 K": [-0.18, -0.05, 0.11, null], "900 K": [-0.32, -0.13, 0.09, null]}, "conductivity_mass_in_electron_masses": {"300 K": [0.57, 0.57, 0.58, null], "600 K": [0.58, 0.58, 0.58, null], "900 K": [0.58, 0.58, 0.59, null]}, "seebeck_mass_in_electron_masses": {"300 K": [0.58, 0.58, 0.58, null], "600 K": [0.58, 0.58, 0.58, null], "900 K": [0.59, 0.59, 0.59, null]}, "highest_power_factor_over_relaxation_time_1e10_W_per_m_K2_s": {"300 K": 3.3, "600 K": 9.2, "900 K": 21}, "doping_at_that_power_factor_per_cm3": {"300 K": 4e+19, "600 K": 1e+20, "900 K": 8e+20}, "seebeck_coefficient_at_that_power_factor_microvolt_per_K": {"300 K": -132, "600 K": -133, "900 K": -75}, "with_a_coefficient_of_at_least_100_microvolt_per_K": {"highest_power_factor_over_relaxation_time_1e10_W_per_m_K2_s": {"900 K": 17}, "doping_at_that_power_factor_per_cm3": {"900 K": 4e+20}, "seebeck_coefficient_at_that_power_factor_microvolt_per_K": {"900 K": -101}}, "gap_of_these_bands_eV": 2.28}, "ground_state": {"method": "r²SCAN", "program": "dft", "energy_above_hull_meV_per_atom": 0, "magnetic_order": "none"}, "notes_on_the_results": {"notes": ["The bands have a gap of 2.28 eV, against a gap of 2.56 eV without spin–orbit coupling.", "Within 0.3 eV of their bottom, the conduction bands have minima at the zone-boundary point k = (0, 0, 1) (one valley). Here k is in the reciprocal axes of the conventional cell. Valleys with a barrier of under 15 meV between them count as one.", "A null Seebeck coefficient at one doping is where the Fermi level would lie over 0.5 eV beyond the gap, which wasn't calculated.", "The highest power factor is sought among the dopings of 10¹⁷ to 10²¹ per cm³ that give the coefficient the carriers' own sign, and leave the Fermi level within 0.5 eV of the gap. At 900 K it is still rising at one of those limits. At 900 K its coefficient is under 100 μV/K in size, so the carriers' own conduction of heat would leave a poor thermoelectric."]}, "run_times": {"this_property": ["r²SCAN+SOC single point with band energies, 2 runs (7 atoms, 5×5×5 k-mesh): 3 s (bands at 50 k-points) and 6 s (bands at 61 k-points) on 16 vCPUs (AMD EPYC).", "r²SCAN+SOC single point with band energies (7 atoms, 5×5×5 k-mesh, bands at 21 k-points): 8 s on 4 vCPUs (Intel Xeon).", "BoltzTraP2, band interpolation and Boltzmann transport (7 atoms, 5 bands, 104 irreducible k-points): 6 s on 4 vCPUs (AMD EPYC).", "BoltzTraP2, band interpolation and search for valleys (7 atoms, 5 bands, 104 irreducible k-points): 2 s on 4 vCPUs (AMD EPYC).", "Together these used 3.5 vCPU-minutes."]}}